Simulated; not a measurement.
{"formula": "PdP2", "space_group": "C2/c", "property": "doping limits", "method": {"name": "r²SCAN supercells of the charged native defects, at one k-point, corrected for their size, and set against HSE06's band edges", "program": "VASP 6.6.1, with our DFT code for the band edges and the permittivity, and pydefect 0.10.1 for the correction", "known_error": "Where two crystals' limits differed by 0.75 eV or more, the one with the lower value had reached the higher measured carrier density in 26 of 26 p-type pairs, mostly against three oxides, and 36 of 47 n-type ones, and in wide gaps the limits can be too hopeful by 0.7 eV or more."}, "notes": ["The limits are from vacancies of Pd and P; interstitial Pd and P; the antisites Pd on P and P on Pd. Net charges are in brackets, with any spin. The elements' usual charges are no guide here, so each is taken with its electrons paired at growing charges of both signs, up to one that is too great for it, and beyond 4 only as far as its ions' full charges lead. Unpaired electrons are tried where one of those states has a level for them. A listed state needn't be the defect's stable one anywhere in the gap, and at a high charge may include carriers that the host traps beside it. A defect that rebuilds its bonds in a way that wasn't calculated may cost less, which would make a limit too hopeful. The supercell has 54 atoms, and its images lie 10.0 Å apart. There, at one mean-value k-point, away from Γ, VASP relaxed 82 defect structures with PBEsol, and then, with r²SCAN, each defect's best at each charge that it held. A relaxation stops, often at its first step in the second functional, once it is predicted to gain under 4 meV more in the first or 8 meV in the second, and that gain is counted. One that runs out of steps may have up to 50 meV left. The size correction (after Kumagai and Oba) uses a static permittivity of 18 to 21 by axis.", "A limit is the Fermi level at which the first of these native defects costs nothing, and says nothing of whether a dopant dissolves or is shallow."], "structure": {"cell": {"a": 6.894, "b": 5.864, "c": 5.887, "beta": 121.67}, "sites": [["Pd", "4c", 0.25, 0.25, 0], ["P", "8f", 0.1862, 0.1241, 0.334]], "relaxed_in": "r²SCAN", "starting_structure": "a calculated one from the Materials Project"}, "values": {"host_band_gap_eV": 1.0, "p_type_limit_above_valence_band_eV": -1.15, "n_type_limit_below_conduction_band_eV": -1.01, "growth_for_these_limits": "the best for each doping"}, "ground_state": {"method": "r²SCAN", "program": "our DFT code", "energy_above_hull_meV_per_atom": 0, "magnetic_order": "none"}, "notes_on_the_results": {"notes": ["Aligned by the mean electrostatic potential, HSE06's valence-band top lies 0.43 eV below r²SCAN's, and its conduction-band bottom 0.01 eV above r²SCAN's, whose gap is 0.56 eV with the supercell's settings. The chemical potentials are bounded by the crystal's competing phases, calculated in our DFT code with r²SCAN at 0 K. Any lower form of its own formula is ignored.", "p-type limit: −1.15 eV, counted from the valence-band top into the gap, and so inside the band. Only with the Fermi level there would interstitial P (3+) cost nothing. This is in the growth that favours p-type doping most, with chemical potentials, counted from the elements at 0 K, of −0.51 eV for Pd and −0.49 eV for P, in equilibrium with solid Pd₇P₃ from the Materials Project.", "In that growth, with the Fermi level at the valence-band top, the formation energies, in the order in which the donors would pin it, are 3.45 eV for interstitial P (3+), 3.16 eV for interstitial P (2+, spin 1/2), 1.85 eV for P on Pd (+), 2.47 eV for Pd on P (+), 3.16 eV for interstitial P (+) and 3.35 eV for the P vacancy (+). Where a defect costs more at a greater charge, by these energies it never takes that charge with the Fermi level in the gap. Interstitial P (3+) has 3 Pd at 2.24 to 2.70 Å and 3 P at 2.26 to 2.66 Å.", "n-type limit: −1.01 eV, counted from the conduction-band bottom into the gap, and so inside the band. Only with the Fermi level there would the Pd vacancy (2−) and Pd on P (4−, spin 1/2) cost nothing. This is in the growth that favours n-type doping most, with chemical potentials, counted from the elements at 0 K, of −0.94 eV for Pd and −0.27 eV for P.", "In that growth, with the Fermi level at the conduction-band bottom, the formation energies, in the order in which the acceptors would pin it, are 2.03 eV for the Pd vacancy (2−), 4.06 eV for Pd on P (4−, spin 1/2), 3.31 eV for the P vacancy (3−), 3.37 eV for Pd on P (3−), 2.89 eV for interstitial Pd (2−), 2.95 eV for the P vacancy (2−, spin 1/2), 2.97 eV for Pd on P (2−, spin 1/2), 1.78 eV for P on Pd (−), 2.48 eV for interstitial Pd (−, spin 1/2), 2.57 eV for the Pd vacancy (−, spin 1/2), 2.68 eV for Pd on P (−), 2.82 eV for the P vacancy (−) and 3.59 eV for interstitial P (−). Where a defect costs more at a greater charge, by these energies it never takes that charge with the Fermi level in the gap. Around the Pd vacancy (2−), its 4 nearest P (at first 2.35 Å away) move about 0.05 Å inwards.", "The Pd vacancy (2+), the Pd vacancy (+), the P vacancy (3+), the P vacancy (2+), interstitial Pd (2+), interstitial Pd (+), Pd on P (3+), Pd on P (2+), P on Pd (3+) and P on Pd (2+) are left out, since each doesn't hold that charge here, and takes electrons from the valence band or from distant atoms. The Pd vacancy (4−), the Pd vacancy (3−), interstitial Pd (4−), interstitial Pd (3−), interstitial P (3−), interstitial P (2−), P on Pd (3−) and P on Pd (2−) are left out, since each doesn't hold that charge here, and gives electrons to the conduction band or to distant atoms. Whether a defect holds a charge was tested only in PBEsol or r²SCAN, so a state that is left out might be held with the Fermi level between r²SCAN's band edge and HSE06's. The p-type limit lies beyond r²SCAN's own band edge, so such a state could pin the Fermi level sooner. A hole or an electron in a wide orbital that is made of a band's own states is taken to move with that band's edge from r²SCAN to HSE06. The formation energies above include that change, which is 0.86 eV for the P vacancy (+), 0.86 eV for interstitial P (3+), 0.43 eV for interstitial P (2+, spin 1/2), 0.86 eV for Pd on P (+), 0.43 eV for the Pd vacancy (−, spin 1/2), 0.03 eV for the P vacancy (3−), 0.01 eV for the P vacancy (2−, spin 1/2), 0.03 eV for interstitial Pd (2−), 0.01 eV for interstitial Pd (−, spin 1/2), 0.03 eV for interstitial P (−), 0.03 eV for Pd on P (3−), 0.01 eV for Pd on P (2−, spin 1/2) and 0.06 eV for Pd on P (4−, spin 1/2). Far inside a band, a charge state that wasn't calculated can form first. So may one that the defect doesn't hold at the band's edge. Such a limit can therefore be too hopeful, by up to about 1 eV.", "The remaining notes are on the crystal's structure and ground state.", "At its size, the gap in r²SCAN is typically 20 to 40% too narrow, by our tests, and can be under half the real one."]}, "run_times": {"this_property": ["Our DFT code, r²SCAN single point (6 atoms, 100 k-points): 6 s on 4 vCPUs (AMD EPYC).", "Our DFT code, HSE06 single point with band energies (6 atoms, 150 k-points, bands at 10 k-points): 81 s on 16 vCPUs (AMD EPYC).", "Our DFT code, r²SCAN single point with band energies (6 atoms, 175 k-points, bands at 4 k-points): 6 s on 4 vCPUs (AMD EPYC).", "Our DFT code, r²SCAN DFPT Γ-point phonons, permittivity and Born charges with their ground state (6 atoms, 216 k-points, 405-point k-mesh for the density and further k-points of its own for the field's response): 43 s on 16 vCPUs (AMD EPYC).", "pydefect, finite-size charge corrections, 106 runs: 2 to 3 s each on 4 vCPUs, summing to 3.7 min.", "Its runs, timed or not, include those on the perfect crystal, and any on an element, but not those behind its hull of competing phases."]}}